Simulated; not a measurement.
{"formula": "ZnMoO4", "space_group": "C2/c", "property": "Seebeck coefficient against doping and temperature", "of": {"carriers": "electrons"}, "method": {"name": "Boltzmann equation at a constant relaxation time, on HSE06's bands with spin–orbit coupling, as our own script fitted them to its levels and r²SCAN's", "program": "The DFT code and BoltzTraP2 26.3.1", "known_error": "In our only tests with gaps over 1 eV in r²SCAN, on three oxides and TiCoSb, whose gaps reach 2.2 eV, it fell short of all 14 measured coefficients, typically by a third."}, "notes": ["BoltzTraP2 interpolated the bands from 271 k-points that symmetry leaves distinct, and misses further points near the edges by about 3 meV.", "Each mass is that of one parabolic band with as many electrons and the same conductivity or Seebeck coefficient.", "The values without an axis are for grains of all orientations side by side. In so low a symmetry the axes are the conductivity's principal ones, which are found anew at each doping and temperature.", "While one sign of carrier conducts, the coefficient depends on how the relaxation time changes with energy, and not on its length. The second set of values has scattering in proportion to the density of states, which in doped crystals missed measurements by more, nearly always falling short, and sometimes had the wrong sign.", "Doping only moves the Fermi level in the static crystal's bands, which is crude at 10²¹ per cm³. Phonon drag and polarons are left out, and whether the crystal can be so doped or so heated isn't calculated.", "The remaining notes are on the crystal's structure and ground state.", "The gap in r²SCAN+rVV10 is typically 20 to 30% too narrow, by our tests."], "caution": "Some of these results are doubtful; see the notes after them.", "structure": {"cell": {"a": 6.372, "b": 12.316, "c": 4.742, "beta": 131.13}, "sites": [["Zn", "4e", 0, 0.1084, 0.25], ["Mo", "4e", 0, 0.5959, 0.25], ["O", "8f", 0.2309, 0.4558, 0.2437], ["O", "8f", 0.2248, 0.3205, 0.7548]], "relaxed_in": "r²SCAN+rVV10", "starting_structure": "a calculated one from the Alexandria database"}, "values": {"net_doping_per_cm3": [1e+18, 1e+19, 1e+20, 1e+21], "seebeck_coefficient_microvolt_per_K": {"300 K": [-656, -458, -263, -93], "600 K": [-735, -537, -339, -150], "900 K": [-776, -578, -380, -186]}, "seebeck_coefficient_with_scattering_by_density_of_states_microvolt_per_K": {"300 K": [-617, -419, -227, -66], "600 K": [-695, -496, -299, -113], "900 K": [-735, -536, -338, -145]}, "seebeck_coefficient_by_axis_microvolt_per_K": {"best conducting": {"300 K": [-657, -459, -264, -95], "600 K": [-738, -539, -342, -153], "900 K": [-776, -578, -380, -184]}, "second": {"300 K": [-648, -450, -254, -81], "600 K": [-716, -517, -319, -126], "900 K": [-751, -553, -354, -158]}, "third": {"300 K": [-672, -474, -278, -104], "600 K": [-758, -559, -362, -174], "900 K": [-808, -609, -411, -219]}}, "conductivity_over_relaxation_time_1e18_per_ohm_m_s": {"300 K": [0.0092, 0.092, 0.92, 9.4], "600 K": [0.0091, 0.091, 0.91, 8.9], "900 K": [0.0084, 0.084, 0.84, 8.0]}, "conductivity_over_relaxation_time_by_axis_1e18_per_ohm_m_s": {"best conducting": {"300 K": [0.014, 0.14, 1.4, 14], "600 K": [0.014, 0.14, 1.4, 14], "900 K": [0.013, 0.13, 1.3, 12]}, "second": {"300 K": [0.0092, 0.092, 0.91, 8.5], "600 K": [0.0082, 0.082, 0.81, 7.2], "900 K": [0.0068, 0.068, 0.67, 5.9]}, "third": {"300 K": [0.0047, 0.047, 0.48, 5.6], "600 K": [0.0054, 0.054, 0.55, 5.8], "900 K": [0.0057, 0.057, 0.57, 5.8]}}, "fermi_level_above_the_conduction_band_bottom_eV": {"300 K": [-0.13, -0.07, -0.01, 0.1], "600 K": [-0.32, -0.2, -0.08, 0.08], "900 K": [-0.53, -0.35, -0.17, 0.04]}, "conductivity_mass_in_electron_masses": {"300 K": [3.1, 3.1, 3.0, 3.0], "600 K": [3.1, 3.1, 3.1, 3.2], "900 K": [3.4, 3.4, 3.4, 3.5]}, "seebeck_mass_in_electron_masses": {"300 K": [3.5, 3.5, 3.5, 3.3], "600 K": [3.2, 3.2, 3.2, 3.0], "900 K": [3.0, 3.0, 3.0, 2.8]}, "highest_power_factor_over_relaxation_time_1e10_W_per_m_K2_s": {"300 K": 8.8, "600 K": 20, "900 K": 28}, "doping_at_that_power_factor_per_cm3": {"300 K": 5e+20, "600 K": 9e+20, "900 K": 1e+21}, "seebeck_coefficient_at_that_power_factor_microvolt_per_K": {"300 K": -140, "600 K": -159, "900 K": -186}, "gap_of_these_bands_eV": 4.08}, "ground_state": {"method": "r²SCAN+rVV10", "program": "dft", "energy_above_hull_meV_per_atom": 49, "magnetic_order": "none"}, "notes_on_the_results": {"notes": ["The bands are r²SCAN's, corrected by a fit to HSE06's own levels at 60 k-points. Near the edges the fit misses a point that is left out of it by about 14 meV, on average.", "The bands have a gap of 4.08 eV, against a gap of 2.97 eV in r²SCAN with spin–orbit coupling.", "Within 0.3 eV of their bottom, the conduction bands have minima at Γ (one valley). Near the valence band's top the fit misses one of HSE06's own levels by 39 meV.", "The highest power factor is sought among the dopings of 10¹⁷ to 10²¹ per cm³ that give the coefficient the carriers' own sign, and leave the Fermi level within 0.5 eV of the gap. At 900 K it is still rising at one of those limits.", "The remaining notes are on the crystal's structure and ground state.", "The crystal lies 49 meV per atom above another structure of this formula, one from the Materials Project in space group P2/c.", "Another structure of this formula, a measured one (COD 1528282) in space group P-1, lies 12 meV per atom below the crystal."]}, "run_times": {"this_property": ["r²SCAN single point, 2 runs (12 atoms): 7 s (75 k-points) and 13 s (252 k-points) on 4 vCPUs (AMD EPYC).", "r²SCAN single point with band energies (12 atoms, 75 k-points, bands at 142 k-points): 6 s on 16 vCPUs (AMD EPYC).", "r²SCAN single point with band energies, 2 runs (12 atoms, 75 k-points): 7 s (bands at 15 k-points) and 8 s (bands at 20 k-points) on 4 vCPUs (AMD EPYC).", "r²SCAN+SOC single point with band energies, 5 runs (12 atoms, 75 k-points): from 10 s (bands at 8 k-points) to 47 s (bands at 117 k-points) on 16 vCPUs (Intel Xeon), summing to 2.4 min.", "Gaussian-process model of a hybrid's correction to the bands, 4 runs: 2 s each on 4 vCPUs (AMD EPYC), summing to 8 s.", "HSE06+SOC single point with band energies, 3 runs (12 atoms, 32 k-points, light settings): from 39 s (bands at 18 k-points) to 88 s (bands at 14 k-points) on 16 vCPUs, summing to 3.6 min.", "BoltzTraP2, band interpolation and Boltzmann transport (12 atoms, 13 bands, 271 irreducible k-points): 8 s on 4 vCPUs (AMD EPYC).", "BoltzTraP2, band interpolation and search for valleys (12 atoms, 13 bands, 271 irreducible k-points): 2 s on 4 vCPUs (AMD EPYC).", "Together these used 1.7 vCPU-hours."]}}